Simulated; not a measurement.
{"material": "amorphous Ge₀.₈Al₀.₂O₁.₉ on GaN", "family": "amorphous insulators on GaN and silicon carbide", "design": {"channel": "GaN", "host": "Ge", "guest": "Al", "share": 0.2, "nitrogen": 0}, "what": "one periodic stack of amorphous Ge₀.₈Al₀.₂O₁.₉ and GaN(0001), with two interfaces", "formula": "Al8Ga120Ge32H18N120O85", "method": "Quenched from the melt with the learned potential PET-MAD, and partly relaxed in r²SCAN with the channel's inner planes held. The barriers use this stack's line-up, HSE06 edges for the channel, and dielectric-dependent PBE0 edges for the vibrating glass. The channel is two mirrored halves, whose backs are capped with hydrogen and face each other across a gap.", "check_against_measurements": {"summary": "Barriers for holes were compared with 18 photoemission values from three groups, mostly of simple oxides on GaN. A change of insulator within one group's values was 0.63 eV off, against 1.03 eV for predicting no change, but among the metal oxides alone it was hardly better than predicting no change. Barriers for electrons failed the same check (1.6 eV off, no better than no change), and oxynitrides, the interface's own dipole and the other properties are unchecked.", "properties": {"barrier for holes": {"bar": "missed, with an error in a change of 0.63 eV, where 0.5 was allowed and predicting no change gives 1.03", "least_change_taken_as_resolved": "0.65 eV"}}, "failed": {"barrier for electrons": "an error in a change of 1.63 eV, against a bar of 0.50 and 1.60 for predicting no change"}}, "known_limit": "Against 12 measured cases on GaN and SiC, ten of this method's conduction edges were within about 0.8 eV, as often high as low. MgO's was about 3 eV too low, and that of an oxide of Al and Ti 1.5 eV too high. So a change in the barrier for electrons between insulators was no better than predicting none.", "caveats": ["By our own rule, a cell is partly crystallised if its cations' strongest Bragg peak is over half a perfect crystal's. Glassy ones have 0.15 to 0.4 of it, and some lie between.", "The hybrid's gaps of these glasses can miss those of real films by about 2 eV either way. Silica's is 9.9 eV against a measured 8.9 (Afanas'ev and Stesmans, 2000), and MgO's barriers on GaN are 2.3 eV for holes and 0.1 for electrons, against a measured 1.2 and 2.8 (Supardan and colleagues, 2019)."], "quench_ps": 13.8, "partly_crystallised": false, "strongest_bragg_peak_of_the_cations": 0.235, "barriers_ev": {"electrons": 2.162, "holes": 1.241}, "r2scan_gap_at_one_k_point_ev": 1.673, "largest_force_left_ev_angstrom": 0.074, "structure_from_learned_potential": {"lattice_angstrom": [[9.567, 5.524, 0.0], [-9.567, 5.524, 0.0], [0.0, 0.0, 48.1]], "sites_fractional": [["Ga", 0.021, 0.5097, 0.5809], ["Ga", 0.1737, 0.8407, 0.5811], ["Ga", 0.9973, 0.9995, 0.5806], ["Ga", 0.1608, 0.3272, 0.5826], ["Ga", 0.336, 0.6649, 0.5864], ["Ga", 0.3394, 0.173, 0.5845], ["Ga", 0.5014, 0.5108, 0.5879], ["Ga", 0.6459, 0.816, 0.5827], ["Ga", 0.4906, 0.991, 0.5829], ["Ga", 0.6739, 0.3387, 0.5843], ["Ga", 0.8385, 0.668, 0.5803], ["Ga", 0.8295, 0.1682, 0.5848], ["N", 0.1775, 0.6802, 0.5677], ["N", 0.3358, 0.0077, 0.5692], ["N", 0.1674, 0.1638, 0.5696], ["N", 0.3278, 0.4917, 0.5707], ["N", 0.4971, 0.8328, 0.5679], ["N", 0.5079, 0.3436, 0.5721], ["N", 0.6699, 0.665, 0.5698], ["N", 0.8237, 0.9949, 0.5723], ["N", 0.6603, 0.1646, 0.5718], ["N", 0.8441, 0.5019, 0.57], ["N", 0.0033, 0.8359, 0.5691], ["N", 0.9954, 0.3303, 0.5694], ["Ga", 0.1693, 0.6688, 0.5284], ["Ga", 0.334, 0.0015, 0.5291], ["Ga", 0.1681, 0.1672, 0.5292], ["Ga", 0.3333, 0.4995, 0.5304], ["Ga", 0.4988, 0.8327, 0.5286], ["Ga", 0.5012, 0.3358, 0.5308], ["Ga", 0.6655, 0.6656, 0.5293], ["Ga", 0.8308, 0.9992, 0.53], ["Ga", 0.6653, 0.1662, 0.5302], ["Ga", 0.8347, 0.4995, 0.5292], ["Ga", 0.001, 0.8337, 0.5285], ["Ga", 0.9995, 0.3325, 0.5291], ["N", 0.0, 0.5, 0.516], ["N", 0.1667, 0.8333, 0.516], ["N", 0.0, 0.0, 0.516], ["N", 0.1667, 0.3333, 0.516], ["N", 0.3333, 0.6667, 0.516], ["N", 0.3333, 0.1667, 0.516], ["N", 0.5, 0.5, 0.516], ["N", 0.6667, 0.8333, 0.516], ["N", 0.5, 0.0, 0.516], ["N", 0.6667, 0.3333, 0.516], ["N", 0.8333, 0.6667, 0.516], ["N", 0.8333, 0.1667, 0.516], ["Ga", 0.0, 0.5, 0.4753], ["Ga", 0.1667, 0.8333, 0.4753], ["Ga", 0.0, 0.0, 0.4753], ["Ga", 0.1667, 0.3333, 0.4753], ["Ga", 0.3333, 0.6667, 0.4753], ["Ga", 0.3333, 0.1667, 0.4753], ["Ga", 0.5, 0.5, 0.4753], ["Ga", 0.6667, 0.8333, 0.4753], ["Ga", 0.5, 0.0, 0.4753], ["Ga", 0.6667, 0.3333, 0.4753], ["Ga", 0.8333, 0.6667, 0.4753], ["Ga", 0.8333, 0.1667, 0.4753], ["N", 0.1667, 0.6667, 0.462], ["N", 0.3333, 1.0, 0.462], ["N", 0.1667, 0.1667, 0.462], ["N", 0.3333, 0.5, 0.462], ["N", 0.5, 0.8333, 0.462], ["N", 0.5, 0.3333, 0.462], ["N", 0.6667, 0.6667, 0.462], ["N", 0.8333, 1.0, 0.462], ["N", 0.6667, 0.1667, 0.462], ["N", 0.8333, 0.5, 0.462], ["N", 0.0, 0.8333, 0.462], ["N", 1.0, 0.3333, 0.462], ["Ga", 0.1667, 0.6667, 0.4213], ["Ga", 0.3333, 1.0, 0.4213], ["Ga", 0.1667, 0.1667, 0.4213], ["Ga", 0.3333, 0.5, 0.4213], ["Ga", 0.5, 0.8333, 0.4213], ["Ga", 0.5, 0.3333, 0.4213], ["Ga", 0.6667, 0.6667, 0.4213], ["Ga", 0.8333, 1.0, 0.4213], ["Ga", 0.6667, 0.1667, 0.4213], ["Ga", 0.8333, 0.5, 0.4213], ["Ga", 0.0, 0.8333, 0.4213], ["Ga", 1.0, 0.3333, 0.4213], ["N", 0.0, 0.5, 0.408], ["N", 0.1667, 0.8333, 0.408], ["N", 0.0, 0.0, 0.408], ["N", 0.1667, 0.3333, 0.408], ["N", 0.3333, 0.6667, 0.408], ["N", 0.3333, 0.1667, 0.408], ["N", 0.5, 0.5, 0.408], ["N", 0.6667, 0.8333, 0.408], ["N", 0.5, 0.0, 0.408], ["N", 0.6667, 0.3333, 0.408], ["N", 0.8333, 0.6667, 0.408], ["N", 0.8333, 0.1667, 0.408], ["Ga", 0.0, 0.5, 0.3673], ["Ga", 0.1667, 0.8333, 0.3673], ["Ga", 0.0, 0.0, 0.3673], ["Ga", 0.1667, 0.3333, 0.3673], ["Ga", 0.3333, 0.6667, 0.3673], ["Ga", 0.3333, 0.1667, 0.3673], ["Ga", 0.5, 0.5, 0.3673], ["Ga", 0.6667, 0.8333, 0.3673], ["Ga", 0.5, 0.0, 0.3673], ["Ga", 0.6667, 0.3333, 0.3673], ["Ga", 0.8333, 0.6667, 0.3673], ["Ga", 0.8333, 0.1667, 0.3673], ["N", 0.1667, 0.6667, 0.354], ["N", 0.3333, 1.0, 0.354], ["N", 0.1667, 0.1667, 0.354], ["N", 0.3333, 0.5, 0.354], ["N", 0.5, 0.8333, 0.354], ["N", 0.5, 0.3333, 0.354], ["N", 0.6667, 0.6667, 0.354], ["N", 0.8333, 1.0, 0.354], ["N", 0.6667, 0.1667, 0.354], ["N", 0.8333, 0.5, 0.354], ["N", 0.0, 0.8333, 0.354], ["N", 1.0, 0.3333, 0.354], ["H", 0.3333, 1.0, 0.3328], ["H", 0.1667, 0.1667, 0.3328], ["H", 0.3333, 0.5, 0.3328], ["H", 0.5, 0.8333, 0.3328], ["H", 0.6667, 0.6667, 0.3328], ["H", 0.6667, 0.1667, 0.3328], ["H", 0.8333, 0.5, 0.3328], ["H", 0.0, 0.8333, 0.3328], ["H", 1.0, 0.3333, 0.3328], ["Ga", 0.0177, 0.4996, 0.0002], ["Ga", 0.161, 0.8291, 0.9995], ["Ga", 0.0044, 0.9995, 0.9987], ["Ga", 0.1675, 0.3455, 0.9984], ["Ga", 0.3378, 0.6661, 0.0001], ["Ga", 0.3561, 0.1811, 0.9985], ["Ga", 0.4989, 0.4981, 0.0028], ["Ga", 0.673, 0.836, 0.0037], ["Ga", 0.5017, 0.9986, 0.0005], ["Ga", 0.6605, 0.3226, 0.999], ["Ga", 0.8332, 0.6623, 0.0018], ["Ga", 0.8456, 0.168, 0.0003], ["N", 0.1736, 0.6715, 0.0134], ["N", 0.3325, 0.0006, 0.0113], ["N", 0.1768, 0.174, 0.0088], ["N", 0.334, 0.5017, 0.0148], ["N", 0.5042, 0.8356, 0.0142], ["N", 0.5103, 0.338, 0.0159], ["N", 0.6656, 0.6654, 0.0148], ["N", 0.8415, 0.0009, 0.0142], ["N", 0.6735, 0.1636, 0.0122], ["N", 0.8384, 0.4918, 0.0101], ["N", 0.9983, 0.8312, 0.0143], ["N", 0.0029, 0.3333, 0.0157], ["Ga", 0.1678, 0.6675, 0.0539], ["Ga", 0.3327, 0.9999, 0.0532], ["Ga", 0.1683, 0.1685, 0.0523], ["Ga", 0.3325, 0.5, 0.0545], ["Ga", 0.4999, 0.8332, 0.0544], ["Ga", 0.501, 0.3334, 0.0552], ["Ga", 0.6661, 0.6662, 0.0549], ["Ga", 0.8353, 0.0009, 0.0544], ["Ga", 0.6682, 0.1665, 0.0535], ["Ga", 0.834, 0.4979, 0.053], ["Ga", 0.0, 0.8336, 0.0542], ["Ga", 0.0007, 0.3335, 0.055], ["N", 0.0, 0.5, 0.0673], ["N", 0.1667, 0.8333, 0.0673], ["N", 0.0, 0.0, 0.0673], ["N", 0.1667, 0.3333, 0.0673], ["N", 0.3333, 0.6667, 0.0673], ["N", 0.3333, 0.1667, 0.0673], ["N", 0.5, 0.5, 0.0673], ["N", 0.6667, 0.8333, 0.0673], ["N", 0.5, 0.0, 0.0673], ["N", 0.6667, 0.3333, 0.0673], ["N", 0.8333, 0.6667, 0.0673], ["N", 0.8333, 0.1667, 0.0673], ["Ga", 0.0, 0.5, 0.108], ["Ga", 0.1667, 0.8333, 0.108], ["Ga", 0.0, 0.0, 0.108], ["Ga", 0.1667, 0.3333, 0.108], ["Ga", 0.3333, 0.6667, 0.108], ["Ga", 0.3333, 0.1667, 0.108], ["Ga", 0.5, 0.5, 0.108], ["Ga", 0.6667, 0.8333, 0.108], ["Ga", 0.5, 0.0, 0.108], ["Ga", 0.6667, 0.3333, 0.108], ["Ga", 0.8333, 0.6667, 0.108], ["Ga", 0.8333, 0.1667, 0.108], ["N", 0.1667, 0.6667, 0.1213], ["N", 0.3333, 1.0, 0.1213], ["N", 0.1667, 0.1667, 0.1213], ["N", 0.3333, 0.5, 0.1213], ["N", 0.5, 0.8333, 0.1213], ["N", 0.5, 0.3333, 0.1213], ["N", 0.6667, 0.6667, 0.1213], ["N", 0.8333, 1.0, 0.1213], ["N", 0.6667, 0.1667, 0.1213], ["N", 0.8333, 0.5, 0.1213], ["N", 0.0, 0.8333, 0.1213], ["N", 1.0, 0.3333, 0.1213], ["Ga", 0.1667, 0.6667, 0.162], ["Ga", 0.3333, 1.0, 0.162], ["Ga", 0.1667, 0.1667, 0.162], ["Ga", 0.3333, 0.5, 0.162], ["Ga", 0.5, 0.8333, 0.162], ["Ga", 0.5, 0.3333, 0.162], ["Ga", 0.6667, 0.6667, 0.162], ["Ga", 0.8333, 1.0, 0.162], ["Ga", 0.6667, 0.1667, 0.162], ["Ga", 0.8333, 0.5, 0.162], ["Ga", 0.0, 0.8333, 0.162], ["Ga", 1.0, 0.3333, 0.162], ["N", 0.0, 0.5, 0.1753], ["N", 0.1667, 0.8333, 0.1753], ["N", 0.0, 0.0, 0.1753], ["N", 0.1667, 0.3333, 0.1753], ["N", 0.3333, 0.6667, 0.1753], ["N", 0.3333, 0.1667, 0.1753], ["N", 0.5, 0.5, 0.1753], ["N", 0.6667, 0.8333, 0.1753], ["N", 0.5, 0.0, 0.1753], ["N", 0.6667, 0.3333, 0.1753], ["N", 0.8333, 0.6667, 0.1753], ["N", 0.8333, 0.1667, 0.1753], ["Ga", 0.0, 0.5, 0.216], ["Ga", 0.1667, 0.8333, 0.216], ["Ga", 0.0, 0.0, 0.216], ["Ga", 0.1667, 0.3333, 0.216], ["Ga", 0.3333, 0.6667, 0.216], ["Ga", 0.3333, 0.1667, 0.216], ["Ga", 0.5, 0.5, 0.216], ["Ga", 0.6667, 0.8333, 0.216], ["Ga", 0.5, 0.0, 0.216], ["Ga", 0.6667, 0.3333, 0.216], ["Ga", 0.8333, 0.6667, 0.216], ["Ga", 0.8333, 0.1667, 0.216], ["N", 0.1667, 0.6667, 0.2293], ["N", 0.3333, 1.0, 0.2293], ["N", 0.1667, 0.1667, 0.2293], ["N", 0.3333, 0.5, 0.2293], ["N", 0.5, 0.8333, 0.2293], ["N", 0.5, 0.3333, 0.2293], ["N", 0.6667, 0.6667, 0.2293], ["N", 0.8333, 1.0, 0.2293], ["N", 0.6667, 0.1667, 0.2293], ["N", 0.8333, 0.5, 0.2293], ["N", 0.0, 0.8333, 0.2293], ["N", 1.0, 0.3333, 0.2293], ["H", 0.3333, 1.0, 0.2505], ["H", 0.1667, 0.1667, 0.2505], ["H", 0.3333, 0.5, 0.2505], ["H", 0.5, 0.8333, 0.2505], ["H", 0.6667, 0.6667, 0.2505], ["H", 0.6667, 0.1667, 0.2505], ["H", 0.8333, 0.5, 0.2505], ["H", 0.0, 0.8333, 0.2505], ["H", 1.0, 0.3333, 0.2505], ["O", 0.8458, 0.7174, 0.817], ["O", 0.1109, 0.2751, 0.6192], ["O", 0.8683, 0.0929, 0.9109], ["O", 0.6984, 0.0391, 0.8625], ["O", 0.4212, 0.6498, 0.7708], ["Ge", 0.8561, 0.7352, 0.6881], ["O", 0.9638, 0.5419, 0.8155], ["O", 0.0096, 0.8368, 0.6692], ["O", 0.2675, 0.6644, 0.7223], ["Ge", 0.2347, 0.1418, 0.8373], ["Ge", 0.1824, 0.4995, 0.9341], ["Ge", 0.0741, 0.1259, 0.6943], ["O", 0.415, 0.5407, 0.8217], ["O", 0.5381, 0.3946, 0.9188], ["Ge", 0.1299, 0.0334, 0.7535], ["O", 0.5017, 0.1215, 0.7201], ["Ge", 0.8172, 0.5411, 0.7358], ["Al", 0.7206, 0.5279, 0.6379], ["Ge", 0.5102, 0.4223, 0.7035], ["O", 0.3843, 0.0152, 0.6648], ["O", 0.5534, 0.5034, 0.6278], ["Ge", 0.5269, 0.8252, 0.9457], ["O", 0.7662, 0.6224, 0.9661], ["O", 0.1411, 0.7339, 0.8753], ["O", 0.6256, 0.9892, 0.6914], ["O", 0.0655, 0.0075, 0.7185], ["O", 0.9487, 0.114, 0.6696], ["Ge", 0.4238, 0.7499, 0.742], ["O", 0.5812, 0.9071, 0.9152], ["Ge", 0.114, 0.5622, 0.7422], ["O", 0.5281, 0.5587, 0.6819], ["O", 0.0679, 0.0365, 0.8244], ["O", 0.1593, 0.8507, 0.6212], ["O", 0.1401, 0.6813, 0.7685], ["O", 0.1438, 0.8421, 0.8137], ["Ge", 0.1581, 0.5342, 0.6469], ["O", 0.2314, 0.5267, 0.8671], ["O", 0.7379, 0.387, 0.6228], ["O", 0.982, 0.4261, 0.6565], ["O", 0.1456, 0.4802, 0.9715], ["O", 0.5159, 0.2109, 0.9694], ["O", 0.1462, 0.4312, 0.7553], ["Ge", 0.5803, 0.448, 0.8834], ["O", 0.9918, 0.9123, 0.7734], ["Ge", 0.4483, 0.4657, 0.9356], ["Al", 0.1474, 0.8911, 0.8804], ["Ge", 0.1201, 0.6769, 0.8047], ["O", 0.1766, 0.2049, 0.7624], ["O", 0.4162, 0.8841, 0.6156], ["O", 0.9496, 0.4969, 0.727], ["O", 0.4871, 0.6681, 0.6097], ["O", 0.9911, 0.9774, 0.6203], ["Ge", 0.2658, 0.6884, 0.8799], ["O", 0.5576, 0.7544, 0.7225], ["O", 0.7957, 0.542, 0.7704], ["O", 0.6669, 0.39, 0.8182], ["Ge", 0.3051, 0.8649, 0.6426], ["Ge", 0.4451, 0.0537, 0.7524], ["O", 0.7573, 0.5724, 0.8793], ["O", 0.1684, 0.9451, 0.9152], ["O", 0.0131, 0.3888, 0.9217], ["O", 0.5118, 0.0863, 0.8389], ["Ge", 0.548, 0.9427, 0.844], ["O", 0.78, 0.8409, 0.6849], ["O", 0.458, 0.9041, 0.7582], ["O", 0.7191, 0.8141, 0.8825], ["Ge", 0.337, 0.4653, 0.8534], ["Ge", 0.8116, 0.2985, 0.6449], ["Al", 0.8116, 0.545, 0.8058], ["Ge", 0.05, 0.1338, 0.64], ["O", 0.4212, 0.4089, 0.9698], ["O", 0.4838, 0.1009, 0.9086], ["O", 0.5312, 0.2979, 0.8658], ["O", 0.2865, 0.4883, 0.6531], ["O", 0.2217, 0.7062, 0.6605], ["O", 0.6927, 0.8512, 0.9635], ["O", 0.5536, 0.8478, 0.8159], ["Ge", 0.5587, 0.1329, 0.9407], ["O", 0.7762, 0.5735, 0.6711], ["O", 0.3986, 0.6842, 0.9635], ["O", 0.1788, 0.1306, 0.6638], ["O", 0.989, 0.8607, 0.8677], ["O", 0.2695, 0.005, 0.7568], ["O", 0.8783, 0.7783, 0.9214], ["Ge", 0.472, 0.5923, 0.6485], ["O", 0.9869, 0.9523, 0.9617], ["O", 0.2796, 0.4179, 0.9252], ["O", 0.2351, 0.2837, 0.8535], ["O", 0.8523, 0.6802, 0.6193], ["Al", 0.9985, 0.828, 0.6341], ["O", 0.6546, 0.4321, 0.7202], ["Ge", 0.0524, 0.8675, 0.9413], ["O", 0.5711, 0.6489, 0.9305], ["Al", 0.5586, 0.0982, 0.6882], ["O", 0.1043, 0.7753, 0.9632], ["O", 0.8172, 0.1758, 0.6229], ["O", 0.4193, 0.8406, 0.8689], ["Al", 0.7256, 0.9684, 0.8923], ["O", 0.5229, 0.764, 0.6591], ["O", 0.6887, 0.2425, 0.6703], ["Ge", 0.8311, 0.7528, 0.8815], ["Ge", 0.8924, 0.2204, 0.9339], ["O", 0.3664, 0.2002, 0.8127], ["O", 0.1368, 0.291, 0.7077], ["O", 0.7406, 0.2334, 0.9422], ["Ge", 0.0002, 0.8683, 0.8086], ["O", 0.4021, 0.4155, 0.7316], ["O", 0.9375, 0.189, 0.9671], ["O", 0.2658, 0.6627, 0.9171], ["O", 0.5097, 0.9724, 0.9613], ["Al", 0.3526, 0.1608, 0.6566], ["Ge", 0.6188, 0.8317, 0.6898], ["Ge", 0.2258, 0.346, 0.7398], ["O", 0.1563, 0.5509, 0.6107], ["Al", 0.4599, 0.125, 0.8736], ["O", 0.2771, 0.0508, 0.8644], ["Ge", 0.4138, 0.6822, 0.8055], ["Ge", 0.536, 0.2248, 0.8116], ["O", 0.882, 0.7108, 0.7224], ["Ge", 0.7394, 0.7334, 0.9456], ["O", 0.3569, 0.1712, 0.6214], ["O", 0.2675, 0.6817, 0.8192], ["O", 0.5521, 0.1629, 0.7794], ["O", 0.4767, 0.5223, 0.8767], ["O", 0.4478, 0.2781, 0.6817]]}, "structure_after_r2scan": {"lattice_angstrom": [[9.567, 5.524, 0.0], [-9.567, 5.524, 0.0], [0.0, 0.0, 48.1]], "sites_fractional": [["Ga", 0.0197, 0.5089, 0.5811], ["Ga", 0.1719, 0.8394, 0.5814], ["Ga", 0.9966, 0.9988, 0.5804], ["Ga", 0.1595, 0.3265, 0.5829], ["Ga", 0.3346, 0.6646, 0.5864], ["Ga", 0.3377, 0.1721, 0.5845], ["Ga", 0.5002, 0.5107, 0.5876], ["Ga", 0.6455, 0.8164, 0.5828], ["Ga", 0.489, 0.9896, 0.5829], ["Ga", 0.673, 0.3377, 0.5847], ["Ga", 0.8366, 0.667, 0.5804], ["Ga", 0.8286, 0.1679, 0.5847], ["N", 0.1763, 0.6795, 0.5678], ["N", 0.334, 0.0064, 0.5693], ["N", 0.1663, 0.1636, 0.5696], ["N", 0.3264, 0.4912, 0.5707], ["N", 0.4963, 0.8322, 0.5678], ["N", 0.5071, 0.3426, 0.5722], ["N", 0.6686, 0.6649, 0.5697], ["N", 0.8232, 0.995, 0.5722], ["N", 0.6592, 0.164, 0.5719], ["N", 0.8428, 0.501, 0.5703], ["N", 0.0018, 0.8347, 0.569], ["N", 0.9949, 0.3301, 0.5694], ["Ga", 0.1693, 0.6689, 0.5285], ["Ga", 0.3337, 0.0013, 0.5292], ["Ga", 0.1681, 0.1673, 0.5293], ["Ga", 0.3329, 0.4992, 0.5304], ["Ga", 0.4988, 0.8327, 0.5286], ["Ga", 0.5011, 0.3356, 0.5309], ["Ga", 0.6654, 0.6657, 0.5293], ["Ga", 0.8305, 0.9991, 0.5301], ["Ga", 0.665, 0.1661, 0.5303], ["Ga", 0.8346, 0.4993, 0.5294], ["Ga", 0.001, 0.8335, 0.5286], ["Ga", 0.9996, 0.3326, 0.5292], ["N", 0.0, 0.5, 0.516], ["N", 0.1667, 0.8333, 0.516], ["N", 0.0, 0.0, 0.516], ["N", 0.1667, 0.3333, 0.516], ["N", 0.3333, 0.6667, 0.516], ["N", 0.3333, 0.1667, 0.516], ["N", 0.5, 0.5, 0.516], ["N", 0.6667, 0.8333, 0.516], ["N", 0.5, 0.0, 0.516], ["N", 0.6667, 0.3333, 0.516], ["N", 0.8333, 0.6667, 0.516], ["N", 0.8333, 0.1667, 0.516], ["Ga", 0.0, 0.5, 0.4753], ["Ga", 0.1667, 0.8333, 0.4753], ["Ga", 0.0, 0.0, 0.4753], ["Ga", 0.1667, 0.3333, 0.4753], ["Ga", 0.3333, 0.6667, 0.4753], ["Ga", 0.3333, 0.1667, 0.4753], ["Ga", 0.5, 0.5, 0.4753], ["Ga", 0.6667, 0.8333, 0.4753], ["Ga", 0.5, 0.0, 0.4753], ["Ga", 0.6667, 0.3333, 0.4753], ["Ga", 0.8333, 0.6667, 0.4753], ["Ga", 0.8333, 0.1667, 0.4753], ["N", 0.1667, 0.6667, 0.462], ["N", 0.3333, 1.0, 0.462], ["N", 0.1667, 0.1667, 0.462], ["N", 0.3333, 0.5, 0.462], ["N", 0.5, 0.8333, 0.462], ["N", 0.5, 0.3333, 0.462], ["N", 0.6667, 0.6667, 0.462], ["N", 0.8333, 1.0, 0.462], ["N", 0.6667, 0.1667, 0.462], ["N", 0.8333, 0.5, 0.462], ["N", 0.0, 0.8333, 0.462], ["N", 1.0, 0.3333, 0.462], ["Ga", 0.1667, 0.6667, 0.4213], ["Ga", 0.3333, 1.0, 0.4213], ["Ga", 0.1667, 0.1667, 0.4213], ["Ga", 0.3333, 0.5, 0.4213], ["Ga", 0.5, 0.8333, 0.4213], ["Ga", 0.5, 0.3333, 0.4213], ["Ga", 0.6667, 0.6667, 0.4213], ["Ga", 0.8333, 1.0, 0.4213], ["Ga", 0.6667, 0.1667, 0.4213], ["Ga", 0.8333, 0.5, 0.4213], ["Ga", 0.0, 0.8333, 0.4213], ["Ga", 1.0, 0.3333, 0.4213], ["N", 0.0, 0.5, 0.408], ["N", 0.1667, 0.8333, 0.408], ["N", 0.0, 0.0, 0.408], ["N", 0.1667, 0.3333, 0.408], ["N", 0.3333, 0.6667, 0.408], ["N", 0.3333, 0.1667, 0.408], ["N", 0.5, 0.5, 0.408], ["N", 0.6667, 0.8333, 0.408], ["N", 0.5, 0.0, 0.408], ["N", 0.6667, 0.3333, 0.408], ["N", 0.8333, 0.6667, 0.408], ["N", 0.8333, 0.1667, 0.408], ["Ga", 0.0, 0.5, 0.3673], ["Ga", 0.1667, 0.8333, 0.3673], ["Ga", 0.0, 0.0, 0.3673], ["Ga", 0.1667, 0.3333, 0.3673], ["Ga", 0.3333, 0.6667, 0.3673], ["Ga", 0.3333, 0.1667, 0.3673], ["Ga", 0.5, 0.5, 0.3673], ["Ga", 0.6667, 0.8333, 0.3673], ["Ga", 0.5, 0.0, 0.3673], ["Ga", 0.6667, 0.3333, 0.3673], ["Ga", 0.8333, 0.6667, 0.3673], ["Ga", 0.8333, 0.1667, 0.3673], ["N", 0.1667, 0.6667, 0.354], ["N", 0.3333, 1.0, 0.354], ["N", 0.1667, 0.1667, 0.354], ["N", 0.3333, 0.5, 0.354], ["N", 0.5, 0.8333, 0.354], ["N", 0.5, 0.3333, 0.354], ["N", 0.6667, 0.6667, 0.354], ["N", 0.8333, 1.0, 0.354], ["N", 0.6667, 0.1667, 0.354], ["N", 0.8333, 0.5, 0.354], ["N", 0.0, 0.8333, 0.354], ["N", 1.0, 0.3333, 0.354], ["H", 0.3333, 1.0, 0.3328], ["H", 0.1667, 0.1667, 0.3328], ["H", 0.3333, 0.5, 0.3328], ["H", 0.5, 0.8333, 0.3328], ["H", 0.6667, 0.6667, 0.3328], ["H", 0.6667, 0.1667, 0.3328], ["H", 0.8333, 0.5, 0.3328], ["H", 0.0, 0.8333, 0.3328], ["H", 1.0, 0.3333, 0.3328], ["Ga", 0.0144, 0.4968, 0.9994], ["Ga", 0.1542, 0.8258, 0.9992], ["Ga", 0.0028, 0.0004, 0.9986], ["Ga", 0.1698, 0.3476, 0.9984], ["Ga", 0.3362, 0.6692, 0.0005], ["Ga", 0.3503, 0.1802, 0.9978], ["Ga", 0.494, 0.496, 0.0025], ["Ga", 0.6704, 0.8353, 0.0031], ["Ga", 0.4977, 0.9997, 0.0005], ["Ga", 0.6564, 0.3234, 0.9992], ["Ga", 0.8285, 0.6593, 0.0012], ["Ga", 0.84, 0.1675, 0.0002], ["N", 0.1695, 0.6697, 0.0133], ["N", 0.327, 0.9984, 0.0111], ["N", 0.1739, 0.1744, 0.0095], ["N", 0.3324, 0.5049, 0.015], ["N", 0.5034, 0.8376, 0.0141], ["N", 0.506, 0.3372, 0.0157], ["N", 0.6619, 0.6644, 0.0146], ["N", 0.8383, 0.0006, 0.0137], ["N", 0.6686, 0.1645, 0.0123], ["N", 0.8362, 0.491, 0.0102], ["N", 0.9926, 0.8298, 0.0141], ["N", 0.001, 0.3307, 0.0153], ["Ga", 0.1671, 0.6672, 0.0538], ["Ga", 0.3316, 0.9996, 0.053], ["Ga", 0.168, 0.1686, 0.0523], ["Ga", 0.3323, 0.5003, 0.0546], ["Ga", 0.5, 0.8336, 0.0544], ["Ga", 0.5006, 0.3334, 0.0551], ["Ga", 0.6657, 0.6661, 0.0547], ["Ga", 0.835, 0.0007, 0.0541], ["Ga", 0.6676, 0.1667, 0.0536], ["Ga", 0.8339, 0.4978, 0.0529], ["Ga", 0.9991, 0.8333, 0.0541], ["Ga", 0.0005, 0.3332, 0.0546], ["N", 0.0, 0.5, 0.0673], ["N", 0.1667, 0.8333, 0.0673], ["N", 0.0, 0.0, 0.0673], ["N", 0.1667, 0.3333, 0.0673], ["N", 0.3333, 0.6667, 0.0673], ["N", 0.3333, 0.1667, 0.0673], ["N", 0.5, 0.5, 0.0673], ["N", 0.6667, 0.8333, 0.0673], ["N", 0.5, 0.0, 0.0673], ["N", 0.6667, 0.3333, 0.0673], ["N", 0.8333, 0.6667, 0.0673], ["N", 0.8333, 0.1667, 0.0673], ["Ga", 0.0, 0.5, 0.108], ["Ga", 0.1667, 0.8333, 0.108], ["Ga", 0.0, 0.0, 0.108], ["Ga", 0.1667, 0.3333, 0.108], ["Ga", 0.3333, 0.6667, 0.108], ["Ga", 0.3333, 0.1667, 0.108], ["Ga", 0.5, 0.5, 0.108], ["Ga", 0.6667, 0.8333, 0.108], ["Ga", 0.5, 0.0, 0.108], ["Ga", 0.6667, 0.3333, 0.108], ["Ga", 0.8333, 0.6667, 0.108], ["Ga", 0.8333, 0.1667, 0.108], ["N", 0.1667, 0.6667, 0.1213], ["N", 0.3333, 1.0, 0.1213], ["N", 0.1667, 0.1667, 0.1213], ["N", 0.3333, 0.5, 0.1213], ["N", 0.5, 0.8333, 0.1213], ["N", 0.5, 0.3333, 0.1213], ["N", 0.6667, 0.6667, 0.1213], ["N", 0.8333, 1.0, 0.1213], ["N", 0.6667, 0.1667, 0.1213], ["N", 0.8333, 0.5, 0.1213], ["N", 0.0, 0.8333, 0.1213], ["N", 1.0, 0.3333, 0.1213], ["Ga", 0.1667, 0.6667, 0.162], ["Ga", 0.3333, 1.0, 0.162], ["Ga", 0.1667, 0.1667, 0.162], ["Ga", 0.3333, 0.5, 0.162], ["Ga", 0.5, 0.8333, 0.162], ["Ga", 0.5, 0.3333, 0.162], ["Ga", 0.6667, 0.6667, 0.162], ["Ga", 0.8333, 1.0, 0.162], ["Ga", 0.6667, 0.1667, 0.162], ["Ga", 0.8333, 0.5, 0.162], ["Ga", 0.0, 0.8333, 0.162], ["Ga", 1.0, 0.3333, 0.162], ["N", 0.0, 0.5, 0.1753], ["N", 0.1667, 0.8333, 0.1753], ["N", 0.0, 0.0, 0.1753], ["N", 0.1667, 0.3333, 0.1753], ["N", 0.3333, 0.6667, 0.1753], ["N", 0.3333, 0.1667, 0.1753], ["N", 0.5, 0.5, 0.1753], ["N", 0.6667, 0.8333, 0.1753], ["N", 0.5, 0.0, 0.1753], ["N", 0.6667, 0.3333, 0.1753], ["N", 0.8333, 0.6667, 0.1753], ["N", 0.8333, 0.1667, 0.1753], ["Ga", 0.0, 0.5, 0.216], ["Ga", 0.1667, 0.8333, 0.216], ["Ga", 0.0, 0.0, 0.216], ["Ga", 0.1667, 0.3333, 0.216], ["Ga", 0.3333, 0.6667, 0.216], ["Ga", 0.3333, 0.1667, 0.216], ["Ga", 0.5, 0.5, 0.216], ["Ga", 0.6667, 0.8333, 0.216], ["Ga", 0.5, 0.0, 0.216], ["Ga", 0.6667, 0.3333, 0.216], ["Ga", 0.8333, 0.6667, 0.216], ["Ga", 0.8333, 0.1667, 0.216], ["N", 0.1667, 0.6667, 0.2293], ["N", 0.3333, 1.0, 0.2293], ["N", 0.1667, 0.1667, 0.2293], ["N", 0.3333, 0.5, 0.2293], ["N", 0.5, 0.8333, 0.2293], ["N", 0.5, 0.3333, 0.2293], ["N", 0.6667, 0.6667, 0.2293], ["N", 0.8333, 1.0, 0.2293], ["N", 0.6667, 0.1667, 0.2293], ["N", 0.8333, 0.5, 0.2293], ["N", 0.0, 0.8333, 0.2293], ["N", 1.0, 0.3333, 0.2293], ["H", 0.3333, 1.0, 0.2505], ["H", 0.1667, 0.1667, 0.2505], ["H", 0.3333, 0.5, 0.2505], ["H", 0.5, 0.8333, 0.2505], ["H", 0.6667, 0.6667, 0.2505], ["H", 0.6667, 0.1667, 0.2505], ["H", 0.8333, 0.5, 0.2505], ["H", 0.0, 0.8333, 0.2505], ["H", 1.0, 0.3333, 0.2505], ["O", 0.8128, 0.6987, 0.8171], ["O", 0.1111, 0.2752, 0.6197], ["O", 0.8408, 0.0856, 0.909], ["O", 0.6704, 0.0149, 0.8607], ["O", 0.3867, 0.6276, 0.7708], ["Ge", 0.8523, 0.732, 0.69], ["O", 0.9275, 0.5198, 0.8172], ["O", 0.9976, 0.84, 0.6694], ["O", 0.2333, 0.6369, 0.7228], ["Ge", 0.2015, 0.1197, 0.837], ["Ge", 0.1572, 0.4858, 0.9331], ["Ge", 0.0529, 0.104, 0.6941], ["O", 0.3823, 0.5192, 0.8216], ["O", 0.499, 0.364, 0.9189], ["Ge", 0.1087, 0.0105, 0.7532], ["O", 0.4834, 0.1147, 0.7203], ["Ge", 0.8033, 0.5265, 0.7363], ["Al", 0.7173, 0.526, 0.6384], ["Ge", 0.4958, 0.4155, 0.7031], ["O", 0.379, 0.0126, 0.6647], ["O", 0.5523, 0.5028, 0.6273], ["Ge", 0.5132, 0.8253, 0.9462], ["O", 0.7422, 0.6027, 0.9668], ["O", 0.1082, 0.7086, 0.8736], ["O", 0.6044, 0.9733, 0.6946], ["O", 0.0508, 0.9876, 0.7179], ["O", 0.9343, 0.0961, 0.6681], ["Ge", 0.3926, 0.7262, 0.7414], ["O", 0.556, 0.8913, 0.9143], ["Ge", 0.0852, 0.5316, 0.7438], ["O", 0.522, 0.5535, 0.6813], ["O", 0.0344, 0.0141, 0.8245], ["O", 0.1529, 0.8454, 0.6216], ["O", 0.1088, 0.6505, 0.7698], ["O", 0.1105, 0.8193, 0.8134], ["Ge", 0.1552, 0.5329, 0.6472], ["O", 0.2044, 0.5059, 0.8682], ["O", 0.7347, 0.3842, 0.6236], ["O", 0.9794, 0.4239, 0.6572], ["O", 0.1297, 0.4693, 0.9705], ["O", 0.5009, 0.2072, 0.9692], ["O", 0.1215, 0.403, 0.7563], ["Ge", 0.5496, 0.4255, 0.8841], ["O", 0.9663, 0.8935, 0.7729], ["Ge", 0.4168, 0.4424, 0.9359], ["Al", 0.1172, 0.8665, 0.8793], ["Ge", 0.0845, 0.6517, 0.8058], ["O", 0.1647, 0.1841, 0.762], ["O", 0.4107, 0.8815, 0.6153], ["O", 0.9186, 0.4597, 0.7293], ["O", 0.4845, 0.668, 0.6096], ["O", 0.9906, 0.976, 0.6198], ["Ge", 0.237, 0.6696, 0.8793], ["O", 0.5213, 0.7239, 0.7216], ["O", 0.7788, 0.5343, 0.7706], ["O", 0.63, 0.371, 0.8171], ["Ge", 0.3009, 0.8632, 0.6426], ["Ge", 0.422, 0.0345, 0.7517], ["O", 0.7273, 0.5527, 0.8826], ["O", 0.1447, 0.9195, 0.9141], ["O", 0.9885, 0.3815, 0.9204], ["O", 0.4817, 0.0673, 0.8389], ["Ge", 0.5163, 0.9223, 0.8433], ["O", 0.774, 0.8359, 0.6937], ["O", 0.4364, 0.8857, 0.7562], ["O", 0.6923, 0.7958, 0.8842], ["Ge", 0.307, 0.4439, 0.8534], ["Ge", 0.8087, 0.295, 0.6456], ["Al", 0.7786, 0.5261, 0.8061], ["Ge", 0.0478, 0.1314, 0.6398], ["O", 0.3938, 0.3963, 0.9709], ["O", 0.4496, 0.0787, 0.9087], ["O", 0.5041, 0.278, 0.8659], ["O", 0.2872, 0.492, 0.6528], ["O", 0.2218, 0.7056, 0.6607], ["O", 0.6756, 0.8346, 0.9627], ["O", 0.517, 0.8258, 0.8151], ["Ge", 0.5373, 0.1309, 0.9395], ["O", 0.7734, 0.5749, 0.6714], ["O", 0.3818, 0.685, 0.9633], ["O", 0.1725, 0.1279, 0.6645], ["O", 0.9581, 0.839, 0.8679], ["O", 0.2438, 0.9752, 0.7559], ["O", 0.857, 0.7697, 0.9231], ["Ge", 0.473, 0.5935, 0.6481], ["O", 0.008, 0.9749, 0.9612], ["O", 0.25, 0.3981, 0.9254], ["O", 0.2045, 0.2624, 0.8533], ["O", 0.8483, 0.6776, 0.6193], ["Al", 0.9924, 0.8256, 0.6344], ["O", 0.6399, 0.4307, 0.7207], ["Ge", 0.0358, 0.8598, 0.9415], ["O", 0.5437, 0.6226, 0.9304], ["Al", 0.5499, 0.0916, 0.6894], ["O", 0.0794, 0.762, 0.964], ["O", 0.817, 0.1771, 0.6227], ["O", 0.3882, 0.8256, 0.8687], ["Al", 0.7004, 0.9537, 0.8913], ["O", 0.5449, 0.7696, 0.658], ["O", 0.6853, 0.2297, 0.6709], ["Ge", 0.8031, 0.7336, 0.8827], ["Ge", 0.8628, 0.2136, 0.9317], ["O", 0.3328, 0.1763, 0.8123], ["O", 0.1091, 0.267, 0.7081], ["O", 0.7167, 0.2391, 0.9371], ["Ge", 0.9679, 0.8471, 0.808], ["O", 0.3788, 0.4004, 0.73], ["O", 0.8992, 0.1773, 0.9648], ["O", 0.2398, 0.6487, 0.9166], ["O", 0.5073, 0.9767, 0.9613], ["Al", 0.3455, 0.157, 0.6566], ["Ge", 0.6087, 0.8211, 0.692], ["Ge", 0.2036, 0.3235, 0.7396], ["O", 0.1517, 0.5503, 0.611], ["Al", 0.427, 0.1042, 0.8735], ["O", 0.2452, 0.0293, 0.8639], ["Ge", 0.3774, 0.6591, 0.8054], ["Ge", 0.5032, 0.203, 0.8113], ["O", 0.8941, 0.6962, 0.7224], ["Ge", 0.7091, 0.7066, 0.9453], ["O", 0.3465, 0.1661, 0.6214], ["O", 0.2323, 0.6567, 0.8204], ["O", 0.5227, 0.1384, 0.7799], ["O", 0.4484, 0.501, 0.8764], ["O", 0.4482, 0.2767, 0.6805]]}, "definitions": "The barrier for holes is the channel's valence edge less the insulator's, and that for electrons is the insulator's conduction edge less the channel's. By our own rule, the glass's valence edge passes over one filled level for every 20 anions, which in oxides usually puts it 0.2 to 0.7 eV under the highest, and with nitrogen can put it further. Its conduction edge passes over up to as many empty levels that are spread over fewer than ten atoms.", "run_times": ["r²SCAN and HSE06 on the channel's crystal (4 atoms): 11 s on 16 vCPUs (Intel Xeon).", "melt, quench and vibrations of the glass with PET-MAD, 6 runs (116 atoms): 2,200 to 2,791 s each on 4 vCPUs (AMD EPYC).", "r²SCAN relaxation of the glass in the DFT code, 6 runs (116 atoms): 243 to 450 s each on 16 vCPUs (Intel Xeon).", "levels of the glass in the DFT code, once with HSE06 and twice with dielectric-dependent PBE0, 6 runs (116 atoms): 543 to 1,738 s each on 16 vCPUs (Intel Xeon).", "melt and quench of the insulator on the channel with PET-MAD, 10 runs (293 atoms): 981 to 2,770 s each on 16 vCPUs (AMD EPYC, Intel Xeon).", "r²SCAN relaxation of the stack in the DFT code, 10 runs (383 atoms): 373 to 1,180 s each on 16 vCPUs (Intel Xeon)."]}